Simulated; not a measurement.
{"formula": "CrSnSeF2", "space_group": "P4/mmm", "property": "Bader charges", "method": {"name": "r²SCAN, with Bader's analysis of the density", "program": "our DFT code", "known_error": "In our tests on over 100 crystals, our DFT code's and VASP's mean charges of an element differed by 0.01 e in the median, and by about 0.3 e at most, in perchlorates, where our DFT code's match a calculation with all the electrons."}, "notes": ["A Bader charge is not an oxidation state: in a salt it's usually smaller, and in an alloy it also counts how the atoms share the space.", "Our own script averages the atoms' charges, and gives any maximum of the density on a bond between two like atoms of a non-metal or metalloid to those atoms.", "Electrons between the atoms, as in an electride, count as an atom's unless the density has a maximum there.", "The values leave out spin–orbit coupling.", "The remaining notes are on the crystal's structure and ground state.", "Without a U, r²SCAN can turn an insulating oxide or halide with moments into a metal.", "r²SCAN can give a metal moments that are too large, or that the real one lacks, and can choose the wrong order."], "caution": "The crystal's structure or ground state is in some doubt; see the notes after the results.", "values": {"mean_charges_e": {"Cr": 1.58, "Sn": 1.0, "Se": -0.96, "F": -0.81}, "mean_basin_volumes_Å3": {"Cr": 10.3, "Sn": 24.5, "Se": 27.0, "F": 14.3}}, "structure": {"cell": {"a": 4.074, "c": 5.457}, "sites": [["Cr", "1a", 0, 0, 0], ["Sn", "1d", 0.5, 0.5, 0.5], ["Se", "1b", 0, 0, 0.5], ["F", "2f", 0, 0.5, 0]], "relaxed_in": "r²SCAN", "starting_structure": "a calculated one from the Alexandria database"}, "ground_state": {"method": "r²SCAN", "program": "our DFT code", "energy_above_hull_meV_per_atom": 237, "magnetic_order": "ferromagnetic"}, "notes_on_the_results": {"notes": ["The remaining notes are on the crystal's structure and ground state.", "The Cr ions lie on a symmetry axis and, by a rough count from the net moment, may have their d level partly filled, and no run started from a Jahn–Teller distortion that alternates from ion to ion. So r²SCAN could have missed a gap that needs such a distortion, or an order of the orbitals or charges."]}, "run_times": {"this_property": ["Our DFT code, r²SCAN single point with Bader charges (5 atoms, 1,280 k-points, spin-polarised): 40 s on 4 vCPUs (AMD EPYC)."]}}